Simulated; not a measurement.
{"formula": "Sr6Al7O16", "space_group": "I-43d", "property": "shifts of the vibrations at Γ with pressure", "method": {"name": "harmonic modes at Γ, from force constants by perturbation theory in r²SCAN, in cells with 2% less and more volume, with the shape and atoms relaxed", "program": "The DFT code, with our own scripts for the modes and their slopes", "known_error": "In our only test on a metal, Sb, the slope was nearly twice the measured one, while in 14 insulators without moments, half of 62 measured slopes, all under 10 cm⁻¹ per GPa, were met within 0.4."}, "notes": ["A Grüneisen parameter is −d ln ν/d ln V, and a slope is that times the frequency over the bulk modulus, both at zero pressure and 0 K.", "In our tests, two codes' Grüneisen parameters differed by up to 0.15 for lines above 170 cm⁻¹, and mostly by up to 0.4 for those from 90 to 150, and none under 90 was compared. For a line near 90 cm⁻¹ that pressure softens fast, they were −5.9 and −4.4.", "In our tests on 20 non-magnetic metals in r²SCAN, 1.5 times the k-points along each axis changed the highest line's Grüneisen parameter by 3% or less in 18, and by 10 and 14% in the other two.", "The k-points can move a metal's low modes far: in our tests a denser mesh raised one by half in one metal, and made a large imaginary one real in another."], "caution": "Some of these results are doubtful; see the notes after them.", "structure": {"cell": {"a": 12.351}, "sites": [["Sr", "24d", 0.1068, 0, 0.25], ["Al", "12a", 0.375, 0, 0.25], ["Al", "16c", 0.2339, 0.2339, 0.2339], ["O", "16c", 0.0646, 0.0646, 0.0646], ["O", "48e", 0.0366, 0.0447, 0.6473]], "relaxed_in": "r²SCAN", "starting_structure": "a guess, made by putting other elements into another crystal's structure, and relaxing or resizing it with learned potentials"}, "values": {"highest_mode_slope_cm-1_per_GPa": 9.7, "highest_mode_gruneisen_parameter": 1.1, "least_gruneisen_parameter_of_modes_from_50_cm-1": -4.8, "modes": [{"frequency_cm-1": 63, "symmetry": "T1", "allowed_in": "neither Raman nor infrared", "gruneisen_parameter": -4.8, "slope_cm-1_per_GPa": -3.0, "kinetic_energy_and_motion": "Sr 69%, O 24%"}, {"frequency_cm-1": 85, "symmetry": "T2", "allowed_in": "Raman and infrared", "gruneisen_parameter": -0.3, "slope_cm-1_per_GPa": -0.2, "kinetic_energy_and_motion": "Sr 85%"}, {"frequency_cm-1": 98, "symmetry": "A1", "allowed_in": "Raman", "gruneisen_parameter": 0.0, "slope_cm-1_per_GPa": 0.0, "kinetic_energy_and_motion": "Sr 89%"}, {"frequency_cm-1": 106, "symmetry": "T1", "allowed_in": "neither Raman nor infrared", "gruneisen_parameter": 0.3, "slope_cm-1_per_GPa": 0.3, "kinetic_energy_and_motion": "Sr 95%"}, {"frequency_cm-1": 106, "symmetry": "E", "allowed_in": "Raman", "gruneisen_parameter": -0.5, "slope_cm-1_per_GPa": -0.5, "kinetic_energy_and_motion": "Sr 86%"}, {"frequency_cm-1": 109, "symmetry": "A2", "allowed_in": "neither Raman nor infrared", "gruneisen_parameter": 0.1, "slope_cm-1_per_GPa": 0.1, "kinetic_energy_and_motion": "Sr 95%"}, {"frequency_cm-1": 117, "symmetry": "T2", "allowed_in": "Raman and infrared", "gruneisen_parameter": 1.3, "slope_cm-1_per_GPa": 1.5, "kinetic_energy_and_motion": "Sr 92%"}, {"frequency_cm-1": 118, "symmetry": "E", "allowed_in": "Raman", "gruneisen_parameter": 0.0, "slope_cm-1_per_GPa": 0.0, "kinetic_energy_and_motion": "Sr 91%"}, {"frequency_cm-1": 118, "symmetry": "T1", "allowed_in": "neither Raman nor infrared", "gruneisen_parameter": 1.1, "slope_cm-1_per_GPa": 1.3, "kinetic_energy_and_motion": "Sr 92%"}, {"frequency_cm-1": 125, "symmetry": "T2", "allowed_in": "Raman and infrared", "gruneisen_parameter": 0.0, "slope_cm-1_per_GPa": 0.0, "kinetic_energy_and_motion": "Sr 65%, O 23%"}, {"frequency_cm-1": 135, "symmetry": "T1", "allowed_in": "neither Raman nor infrared", "gruneisen_parameter": -0.2, "slope_cm-1_per_GPa": -0.3, "kinetic_energy_and_motion": "Sr 52%, O 30%, Al 18%"}, {"frequency_cm-1": 149, "symmetry": "T1", "allowed_in": "neither Raman nor infrared", "gruneisen_parameter": 0.6, "slope_cm-1_per_GPa": 0.9, "kinetic_energy_and_motion": "Sr 85%"}, {"frequency_cm-1": 157, "symmetry": "T2", "allowed_in": "Raman and infrared", "gruneisen_parameter": 1.2, "slope_cm-1_per_GPa": 1.9, "kinetic_energy_and_motion": "O 52%, Al 28%, Sr 20%"}, {"frequency_cm-1": 177, "symmetry": "T2", "allowed_in": "Raman and infrared", "gruneisen_parameter": 1.18, "slope_cm-1_per_GPa": 2.1, "kinetic_energy_and_motion": "Sr 44%, O 33%, Al 23%"}, {"frequency_cm-1": 184, "symmetry": "T1", "allowed_in": "neither Raman nor infrared", "gruneisen_parameter": 1.01, "slope_cm-1_per_GPa": 1.9, "kinetic_energy_and_motion": "O 61%, Sr 22%, Al 17%"}, {"frequency_cm-1": 193, "symmetry": "T2", "allowed_in": "Raman and infrared", "gruneisen_parameter": 1.59, "slope_cm-1_per_GPa": 3.1, "kinetic_energy_and_motion": "Sr 89%"}, {"frequency_cm-1": 201, "symmetry": "T1", "allowed_in": "neither Raman nor infrared", "gruneisen_parameter": 0.24, "slope_cm-1_per_GPa": 0.5, "kinetic_energy_and_motion": "O 57%, Sr 31%"}, {"frequency_cm-1": 202, "symmetry": "E", "allowed_in": "Raman", "gruneisen_parameter": 0.55, "slope_cm-1_per_GPa": 1.1, "kinetic_energy_and_motion": "O 52%, Al 32%, Sr 16%"}, {"frequency_cm-1": 214, "symmetry": "T2", "allowed_in": "Raman and infrared", "gruneisen_parameter": 0.22, "slope_cm-1_per_GPa": 0.5, "kinetic_energy_and_motion": "O 76%, Al 19%"}, {"frequency_cm-1": 218, "symmetry": "A1", "allowed_in": "Raman", "gruneisen_parameter": 1.72, "slope_cm-1_per_GPa": 3.7, "kinetic_energy_and_motion": "O 69%, Al 21%"}, {"frequency_cm-1": 224, "symmetry": "T1", "allowed_in": "neither Raman nor infrared", "gruneisen_parameter": 1.41, "slope_cm-1_per_GPa": 3.1, "kinetic_energy_and_motion": "O 53%, Sr 28%, Al 19%"}, {"frequency_cm-1": 243, "symmetry": "T2", "allowed_in": "Raman and infrared", "gruneisen_parameter": 1.51, "slope_cm-1_per_GPa": 3.6, "kinetic_energy_and_motion": "O 73%, Sr 19%"}, {"frequency_cm-1": 245, "symmetry": "T2", "allowed_in": "Raman and infrared", "gruneisen_parameter": 1.52, "slope_cm-1_per_GPa": 3.7, "kinetic_energy_and_motion": "O 75%, Sr 15%"}, {"frequency_cm-1": 248, "symmetry": "E", "allowed_in": "Raman", "gruneisen_parameter": 1.37, "slope_cm-1_per_GPa": 3.4, "kinetic_energy_and_motion": "O 77%, Al 17%"}, {"frequency_cm-1": 249, "symmetry": "T1", "allowed_in": "neither Raman nor infrared", "gruneisen_parameter": 1.23, "slope_cm-1_per_GPa": 3.1, "kinetic_energy_and_motion": "O 72%, Al 24%"}, {"frequency_cm-1": 254, "symmetry": "A2", "allowed_in": "neither Raman nor infrared", "gruneisen_parameter": 0.84, "slope_cm-1_per_GPa": 2.1, "kinetic_energy_and_motion": "O 63%, Al 34%"}, {"frequency_cm-1": 260, "symmetry": "E", "allowed_in": "Raman", "gruneisen_parameter": 0.91, "slope_cm-1_per_GPa": 2.4, "kinetic_energy_and_motion": "O 77%, Al 22%"}, {"frequency_cm-1": 281, "symmetry": "T1", "allowed_in": "neither Raman nor infrared", "gruneisen_parameter": 1.46, "slope_cm-1_per_GPa": 4.1, "kinetic_energy_and_motion": "O 83%"}, {"frequency_cm-1": 281, "symmetry": "A1", "allowed_in": "Raman", "gruneisen_parameter": 0.32, "slope_cm-1_per_GPa": 0.9, "kinetic_energy_and_motion": "O 96%"}, {"frequency_cm-1": 282, "symmetry": "A2", "allowed_in": "neither Raman nor infrared", "gruneisen_parameter": 0.87, "slope_cm-1_per_GPa": 2.5, "kinetic_energy_and_motion": "O 84%"}, {"frequency_cm-1": 301, "symmetry": "T2", "allowed_in": "Raman and infrared", "gruneisen_parameter": 0.68, "slope_cm-1_per_GPa": 2.0, "kinetic_energy_and_motion": "O 80%, Al 17%"}, {"frequency_cm-1": 303, "symmetry": "T1", "allowed_in": "neither Raman nor infrared", "gruneisen_parameter": 0.84, "slope_cm-1_per_GPa": 2.5, "kinetic_energy_and_motion": "O 79%, Al 18%"}, {"frequency_cm-1": 307, "symmetry": "T2", "allowed_in": "Raman and infrared", "gruneisen_parameter": 0.97, "slope_cm-1_per_GPa": 3.0, "kinetic_energy_and_motion": "O 75%, Al 20%"}, {"frequency_cm-1": 312, "symmetry": "T1", "allowed_in": "neither Raman nor infrared", "gruneisen_parameter": 0.73, "slope_cm-1_per_GPa": 2.3, "kinetic_energy_and_motion": "O 66%, Al 31%"}, {"frequency_cm-1": 315, "symmetry": "E", "allowed_in": "Raman", "gruneisen_parameter": 0.98, "slope_cm-1_per_GPa": 3.1, "kinetic_energy_and_motion": "O 95%"}, {"frequency_cm-1": 336, "symmetry": "T1", "allowed_in": "neither Raman nor infrared", "gruneisen_parameter": 1.29, "slope_cm-1_per_GPa": 4.3, "kinetic_energy_and_motion": "O 81%, Al 15%"}, {"frequency_cm-1": 347, "symmetry": "T2", "allowed_in": "Raman and infrared", "gruneisen_parameter": 0.86, "slope_cm-1_per_GPa": 3.0, "kinetic_energy_and_motion": "O 71%, Al 28%"}, {"frequency_cm-1": 350, "symmetry": "E", "allowed_in": "Raman", "gruneisen_parameter": 0.51, "slope_cm-1_per_GPa": 1.8, "kinetic_energy_and_motion": "O 97%"}, {"frequency_cm-1": 370, "symmetry": "T1", "allowed_in": "neither Raman nor infrared", "gruneisen_parameter": 0.1, "slope_cm-1_per_GPa": 0.4, "kinetic_energy_and_motion": "O 78%, Al 21%"}, {"frequency_cm-1": 384, "symmetry": "E", "allowed_in": "Raman", "gruneisen_parameter": 0.93, "slope_cm-1_per_GPa": 3.5, "kinetic_energy_and_motion": "O 78%, Al 22%"}, {"frequency_cm-1": 387, "symmetry": "A2", "allowed_in": "neither Raman nor infrared", "gruneisen_parameter": 0.38, "slope_cm-1_per_GPa": 1.4, "kinetic_energy_and_motion": "O 53%, Al 46%"}, {"frequency_cm-1": 388, "symmetry": "T2", "allowed_in": "Raman and infrared", "gruneisen_parameter": 0.32, "slope_cm-1_per_GPa": 1.2, "kinetic_energy_and_motion": "O 68%, Al 32%"}, {"frequency_cm-1": 388, "symmetry": "T1", "allowed_in": "neither Raman nor infrared", "gruneisen_parameter": 0.61, "slope_cm-1_per_GPa": 2.4, "kinetic_energy_and_motion": "O 77%, Al 23%"}, {"frequency_cm-1": 395, "symmetry": "E", "allowed_in": "Raman", "gruneisen_parameter": 0.33, "slope_cm-1_per_GPa": 1.3, "kinetic_energy_and_motion": "O 77%, Al 23%"}, {"frequency_cm-1": 395, "symmetry": "T2", "allowed_in": "Raman and infrared", "gruneisen_parameter": 0.59, "slope_cm-1_per_GPa": 2.3, "kinetic_energy_and_motion": "O 76%, Al 24%"}, {"frequency_cm-1": 422, "symmetry": "T2", "allowed_in": "Raman and infrared", "gruneisen_parameter": 0.43, "slope_cm-1_per_GPa": 1.8, "kinetic_energy_and_motion": "O 66%, Al 32%"}, {"frequency_cm-1": 447, "symmetry": "T1", "allowed_in": "neither Raman nor infrared", "gruneisen_parameter": 0.78, "slope_cm-1_per_GPa": 3.5, "kinetic_energy_and_motion": "O 61%, Al 38%"}, {"frequency_cm-1": 460, "symmetry": "E", "allowed_in": "Raman", "gruneisen_parameter": 1.04, "slope_cm-1_per_GPa": 4.8, "kinetic_energy_and_motion": "O 54%, Al 46%"}, {"frequency_cm-1": 488, "symmetry": "A1", "allowed_in": "Raman", "gruneisen_parameter": 0.69, "slope_cm-1_per_GPa": 3.4, "kinetic_energy_and_motion": "O 68%, Al 31%"}, {"frequency_cm-1": 527, "symmetry": "T1", "allowed_in": "neither Raman nor infrared", "gruneisen_parameter": 1.05, "slope_cm-1_per_GPa": 5.5, "kinetic_energy_and_motion": "Al 62%, O 37%"}, {"frequency_cm-1": 531, "symmetry": "T2", "allowed_in": "Raman and infrared", "gruneisen_parameter": 0.98, "slope_cm-1_per_GPa": 5.2, "kinetic_energy_and_motion": "O 54%, Al 46%"}, {"frequency_cm-1": 557, "symmetry": "A2", "allowed_in": "neither Raman nor infrared", "gruneisen_parameter": 0.83, "slope_cm-1_per_GPa": 4.6, "kinetic_energy_and_motion": "O 64%, Al 36%"}, {"frequency_cm-1": 564, "symmetry": "T2", "allowed_in": "Raman and infrared", "gruneisen_parameter": 1.06, "slope_cm-1_per_GPa": 5.9, "kinetic_energy_and_motion": "Al 81%, O 18%; stretches Al–O"}, {"frequency_cm-1": 567, "symmetry": "T1", "allowed_in": "neither Raman nor infrared", "gruneisen_parameter": 0.97, "slope_cm-1_per_GPa": 5.5, "kinetic_energy_and_motion": "Al 78%, O 22%"}, {"frequency_cm-1": 587, "symmetry": "T2", "allowed_in": "Raman and infrared", "gruneisen_parameter": 0.86, "slope_cm-1_per_GPa": 5.0, "kinetic_energy_and_motion": "Al 78%, O 21%; stretches Al–O"}, {"frequency_cm-1": 596, "symmetry": "E", "allowed_in": "Raman", "gruneisen_parameter": 0.94, "slope_cm-1_per_GPa": 5.6, "kinetic_energy_and_motion": "Al 81%, O 19%; stretches Al–O"}, {"frequency_cm-1": 782, "symmetry": "A1", "allowed_in": "Raman", "gruneisen_parameter": 0.89, "slope_cm-1_per_GPa": 6.9, "kinetic_energy_and_motion": "O 74%, Al 26%; stretches Al–O"}, {"frequency_cm-1": 788, "symmetry": "T2", "allowed_in": "Raman and infrared", "gruneisen_parameter": 0.95, "slope_cm-1_per_GPa": 7.5, "kinetic_energy_and_motion": "O 60%, Al 40%; stretches Al–O"}, {"frequency_cm-1": 792, "symmetry": "T1", "allowed_in": "neither Raman nor infrared", "gruneisen_parameter": 1.46, "slope_cm-1_per_GPa": 11.5, "kinetic_energy_and_motion": "O 75%, Al 25%; stretches Al–O"}, {"frequency_cm-1": 793, "symmetry": "T2", "allowed_in": "Raman and infrared", "gruneisen_parameter": 1.45, "slope_cm-1_per_GPa": 11.5, "kinetic_energy_and_motion": "O 75%, Al 25%; stretches Al–O"}, {"frequency_cm-1": 803, "symmetry": "T1", "allowed_in": "neither Raman nor infrared", "gruneisen_parameter": 1.03, "slope_cm-1_per_GPa": 8.3, "kinetic_energy_and_motion": "O 64%, Al 36%; stretches Al–O"}, {"frequency_cm-1": 810, "symmetry": "T2", "allowed_in": "Raman and infrared", "gruneisen_parameter": 1.41, "slope_cm-1_per_GPa": 11.4, "kinetic_energy_and_motion": "O 75%, Al 25%; stretches Al–O"}, {"frequency_cm-1": 821, "symmetry": "E", "allowed_in": "Raman", "gruneisen_parameter": 1.38, "slope_cm-1_per_GPa": 11.3, "kinetic_energy_and_motion": "O 74%, Al 26%; stretches Al–O"}, {"frequency_cm-1": 838, "symmetry": "A2", "allowed_in": "neither Raman nor infrared", "gruneisen_parameter": 0.97, "slope_cm-1_per_GPa": 8.1, "kinetic_energy_and_motion": "O 56%, Al 44%; stretches Al–O"}, {"frequency_cm-1": 847, "symmetry": "T1", "allowed_in": "neither Raman nor infrared", "gruneisen_parameter": 1.15, "slope_cm-1_per_GPa": 9.7, "kinetic_energy_and_motion": "O 78%, Al 22%; stretches Al–O"}, {"frequency_cm-1": 857, "symmetry": "E", "allowed_in": "Raman", "gruneisen_parameter": 1.09, "slope_cm-1_per_GPa": 9.3, "kinetic_energy_and_motion": "O 86%; stretches Al–O"}, {"frequency_cm-1": 866, "symmetry": "T1", "allowed_in": "neither Raman nor infrared", "gruneisen_parameter": 1.09, "slope_cm-1_per_GPa": 9.4, "kinetic_energy_and_motion": "O 85%, Al 15%; stretches Al–O"}, {"frequency_cm-1": 869, "symmetry": "A1", "allowed_in": "Raman", "gruneisen_parameter": 1.07, "slope_cm-1_per_GPa": 9.3, "kinetic_energy_and_motion": "O 86%; stretches Al–O"}, {"frequency_cm-1": 884, "symmetry": "T2", "allowed_in": "Raman and infrared", "gruneisen_parameter": 1.19, "slope_cm-1_per_GPa": 10.4, "kinetic_energy_and_motion": "O 78%, Al 22%; stretches Al–O"}, {"frequency_cm-1": 892, "symmetry": "A2", "allowed_in": "neither Raman nor infrared", "gruneisen_parameter": 1.1, "slope_cm-1_per_GPa": 9.7, "kinetic_energy_and_motion": "O 77%, Al 22%; stretches Al–O"}], "bulk_modulus_GPa": 100}, "ground_state": {"method": "r²SCAN", "program": "dft", "energy_above_hull_meV_per_atom": 0, "magnetic_order": "none"}, "notes_on_the_results": {"notes": ["If it's really a metal, free electrons largely hide the infrared lines.", "A separate calculation of its harmonic spectrum, by frozen waves, found no imaginary mode at its own wavevectors.", "The remaining notes are on the crystal's structure and ground state.", "The ground state's Fermi level lies about 0.9 eV above a gap of about 3.8 eV, with 2 electrons between them for every 58 atoms."]}, "run_times": {"this_property": ["r²SCAN relaxation in a fixed cell, 3 runs (58 atoms, 5×5×5 k-mesh): from 27 s (2 steps) to 60 s (4 steps) on 16 vCPUs (AMD EPYC), summing to 2.3 min.", "r²SCAN DFPT Γ-point phonons with their ground state, 3 runs (58 atoms, 5×5×5 k-mesh): 89 min to 2.2 h each on 32 vCPUs, summing to 5.7 h.", "Together these used 184 vCPU-hours."]}}